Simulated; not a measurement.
{"formula": "Sr2RhIr", "space_group": "Amm2", "property": "optical response and colour of a metal", "method": {"name": "r²SCAN", "program": "dft", "known_error": "In our tests on 21 metals, its reflectance near 633 nm missed the measured one by 4 percentage points in the median, but by 19 to 28 in copper, TiN and AuAl₂, and in an earlier test by 38 in VN."}, "notes": ["The spectrum is that of independent particles, without local fields or spin–orbit coupling. The free electrons' damping isn't calculated, but taken as 0.1 eV. The transitions between bands are smeared by 0.1 eV, and their lifetimes, which would smooth peaks and dips, are left out.", "The lowest plasmon is taken as the first energy at which ε₁ rises through zero with an ε₂ under 2, or under 5 if that zero is sharp. The strongest peak of energy loss can lie far higher. Over 8 eV ε₁ often grazes zero, so the plasmon can be many eV wide, and another zero could have counted. Its energy hasn't been tested against measurement."], "values": {"unscreened_plasma_energy_of_free_electrons_eV": 3.23, "least_unscreened_plasma_energy_over_polarisations_eV": 2.61, "polarisation_of_plasmon_and_onset": "along a", "lowest_plasmon_eV": 8.82, "interband_onset_eV": null, "reflectance_percent": {"450 nm": 43, "550 nm": 43, "633 nm": 42, "650 nm": 41}, "permittivity_at_633_nm": {"ε1": 9.4, "ε2": 17}, "interband_ε2": {"0.5 eV": 18, "0.75 eV": 12, "1 eV": 10, "1.25 eV": 12, "1.5 eV": 12, "2 eV": 18, "3 eV": 10, "5 eV": 6.1}, "colour_CIELAB": {"L*": 71, "a*": 1, "b*": 1, "C*": 1}, "sunlight_absorbed_by_an_opaque_piece_percent": 57, "daylight_through_a_10_nm_film_percent": 35, "width_of_hyperbolic_range_eV": 0.0, "absorption_of_a_small_sphere_in_water_um2_per_um3": {"400 to 700 nm": 13, "700 to 1350 nm": 7.3}, "mean_interband_ε2_from_800_to_2500_nm": 12}, "structure": {"cell": {"a": 4.521, "b": 4.759, "c": 10.303}, "sites": [["Sr", "2a", 0, 0, 0], ["Sr", "2b", 0.5, 0, 0.2919], ["Rh", "2a", 0, 0, 0.6829], ["Ir", "2b", 0.5, 0, 0.6055]], "relaxed_in": "r²SCAN", "starting_structure": "a calculated one from the Alexandria database"}, "ground_state": {"method": "r²SCAN", "program": "dft", "energy_above_hull_meV_per_atom": 28, "magnetic_order": "none"}, "notes_on_the_results": {"notes": ["A reflectance is a flat surface's at normal incidence, and the colour is that of its mirror reflection in daylight. They and ε are means over polarisations. The film is free-standing, and the sunlight is AM1.5G. The sphere is far smaller than the wavelength, and a value for a range is a mean over photon energy.", "The crystal is so anisotropic that the film is calculated from the whole tensor of ε, and not from its mean. The film's value is the daylight that passes through flat grains which are much wider than the wavelength, averaged over all their orientations, for unpolarised light that falls face on. A single crystal 10 nm thick would pass 27 to 46%, depending on its orientation. A film whose grains are far smaller than its thickness would pass 30%, by Bruggeman's effective medium. We haven't tested either model of the grains against a measured film, and grains of a size between them can give a value outside both.", "The free electrons' plasma energy is 3.23 eV (4.0 along a, 2.6 along b and 3.0 along c). The plasmon is given for light polarised along a, where the crystal conducts best. That polarisation's ε₁ first rises through zero at 0.94 eV, but with an ε₂ of 16 that is too damped to count as a plasmon. The lowest zero that is sharp, or has little loss, is the plasmon at 8.82 eV.", "Up to 8 eV, the mean ε₂ of the transitions between bands has a local peak of 19 at 2.1 eV. For light polarised along a, the ε₂ of the transitions between bands is already over 1 at 0.3 eV, the lowest energy that is looked at, so no onset is given. A clear window, in which it stays under 1 just above the plasmon, is looked for only where the plasmon lies under 5 eV.", "At 633 nm, by axis, ε is 16 + 32i along a, 7.4 + 10i along b and 4.9 + 8.4i along c. Depending on the polarisation, it reflects 57% along a, 36% along b and 33% along c, a contrast of 24 points.", "Between 0.5 and 5 eV, a small sphere of it in water absorbs with its most prominent peak at 0.90 eV, where its cross-section for each volume is 7.0 μm² per μm³ and ε is 0.72 + 11i for the polarisation that absorbs most. By 5 eV that cross-section has risen further, to 114. The sphere's plasmon needs ε₁ near −3.5 and a small ε₂.", "From 2.19 eV to 5.10 eV, ε₁ is negative for one polarisation and positive for another, and that is the widest of several such stretches. But to count as hyperbolic it has to be larger in size than ε₂ in both, and no such range is 0.05 eV wide. Within that stretch it comes nearest at 2.96 eV, where ε is −14 + 18i along a, 5.0 + 7.4i along b and 5.8 + 7.4i along c."]}, "run_times": {"this_property": ["r²SCAN single point with independent-particle optics (4 atoms, 504 k-points, 252-point k-mesh for the optics, 79 bands, k·p interpolation between the k-points): 38 s on 4 vCPUs (AMD EPYC)."]}}